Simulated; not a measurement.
{"material": "amorphous Mg₀.₉Er₀.₁O₁.₀₅ on Si", "family": "amorphous insulators on silicon, germanium and other cubic channels", "design": {"channel": "Si", "host": "Mg", "guest": "Er", "share": 0.1, "nitrogen": 0}, "what": "one periodic stack of amorphous Mg₀.₉Er₀.₁O₁.₀₅ and Si(001), with two interfaces", "formula": "Er6Mg58O83Si88", "method": "A stack is periodic, with two abrupt interfaces on Si(001), and has no native oxide, interlayer, hydrogen or fixed charge. The insulator has just enough extra anions to take the electrons of the faces' cut bonds. The insulator was melted and quenched between the faces by the learned potential PET-MAD, with every mass set to 25 u, under restraints that keep the channel whole, its back bonds free of anions, the anions apart and the film unpolarised. Then r²SCAN relaxed it for up to about eight steps at one k-point, with the channel's inner planes held, and lined up the two sides by the potentials at their atoms. The insulator's edges are medians over 6 cells of the glass alone, which PET-MAD quenched and r²SCAN relaxed. They are from PBE0 with 1/ε∞ of exact exchange, in one snapshot of PET-MAD's zero-point and 300 K vibrations. The channel's edges are HSE06's at r²SCAN's lattice, with the valence edge raised as spin–orbit coupling raises r²SCAN's. The code is our DFT code, but for the channel's lattice and spin–orbit shift and the glass's ε∞, which are VASP's.", "check_against_measurements": {"summary": "This method failed its check, against internal photoemission from one group on 12 channels and photoemission from seven groups on silicon. Between channels, a change in the insulator's conduction edge over the channel's valence edge was 0.68 eV off (root mean square), where 0.5 was allowed and predicting no change gives 0.70. A change of insulator was 0.69 eV off for electrons, against 0.64, and 0.87 for holes, against 0.92. Without silica, both were about twice as far off as predicting no change. Against internal photoemission, the conduction edges of insulators other than silica lay 0.5 eV too low on silicon, on average, and 0.5 eV too high on germanium. Barriers for holes were 0.7 eV too high on average, and Al₂O₃'s and HfO₂'s on silicon 0.9 to 2.3 eV too high. Nine of the alloy channels weren't compared, SiGe among them. The channel's gap, which the barrier for electrons subtracts, is unchecked, as are the density, the permittivity and the bonds.", "properties": {}}, "known_limit": "Where our DFT code holds a lanthanide's 4f shell in the core, it uses pslibrary's PAW files with an added f projector. That projector was set by agreement with VASP, so a repeat in VASP isn't wholly independent.", "caveats": ["The potential feels no long-range field, and it sets where the ions near the interface end up, and so the interface's dipole. Melting eight pairs again in r²SCAN moved their mean barriers by up to 0.7 eV, and the standard errors leave that out.", "A stack has a gap if r²SCAN gives it over 0.3 eV at its one k-point. The others are averaged in, and the mean is unsound if they are the majority.", "The learned potential treated Er as Y. DFT has Er with its 4f shell in the core, so the edges leave out any 4f levels.", "By our own rule, a cell is partly crystallised if its cations' strongest Bragg peak is over half a perfect crystal's. Glassy ones have 0.15 to 0.4 of it, and some lie between.", "The hybrid's gaps of these glasses can miss those of real films by about 2 eV either way. Silica's is 9.9 eV against a measured 8.9 (Afanas'ev and Stesmans, 2000)."], "against_photoemission": "This very pair wasn't compared. In the check's MgO on Si, the insulator's conduction edge over the channel's valence edge is 0.80 eV below one group's measured value, and the barrier for holes is 0.31 eV above what follows from that group's gap of the insulator. This design may miss by another amount.", "this_stack": {"electron_barrier_ev": 1.182, "hole_barrier_ev": 3.432, "r2scan_gap_at_one_k_point_ev": 1.239}, "mean_of_all_stacks": {"electron_barrier_ev": 1.345, "hole_barrier_ev": 3.266, "percent_with_a_gap": 100.0}, "partly_crystallised": false, "strongest_bragg_peak_of_the_cations": 0.435, "mean_atom_of_the_channel_faces": {"bonds_to_insulator_anions": 2.062, "bonds_to_insulator_cations": 0.062, "bonds_along_the_face": 0.0, "share_with_under_four_bonds": 0.0}, "largest_force_left_ev_angstrom": 0.266, "quench_ps": 14.7, "structure_from_learned_potential": {"lattice_angstrom": [[10.88, 0.0, 0.0], [0.0, 10.88, 0.0], [0.0, 0.0, 31.163]], "sites_fractional": [["Si", 0.0273, 0.0088, 0.4307], ["Si", 0.219, 0.2291, 0.4321], ["Si", 0.9653, 0.4965, 0.4302], ["Si", 0.2825, 0.7705, 0.4378], ["Si", 0.4712, 0.9966, 0.442], ["Si", 0.7948, 0.2612, 0.4343], ["Si", 0.514, 0.5133, 0.4407], ["Si", 0.7119, 0.7321, 0.444], ["Si", 0.1189, 0.3831, 0.3923], ["Si", 0.3685, 0.1245, 0.3922], ["Si", 0.1366, 0.8666, 0.3915], ["Si", 0.3841, 0.6261, 0.3938], ["Si", 0.6267, 0.3669, 0.3983], ["Si", 0.8867, 0.1212, 0.3881], ["Si", 0.618, 0.8826, 0.3994], ["Si", 0.8534, 0.6356, 0.3912], ["Si", 0.0043, 0.2541, 0.3467], ["Si", 0.2507, 0.9981, 0.3476], ["Si", 0.9974, 0.7488, 0.3498], ["Si", 0.2525, 0.5034, 0.3503], ["Si", 0.5003, 0.25, 0.3511], ["Si", 0.7469, 0.9973, 0.3508], ["Si", 0.5042, 0.7551, 0.3504], ["Si", 0.7413, 0.4959, 0.3496], ["Si", 0.125, 0.125, 0.3055], ["Si", 0.375, 0.375, 0.3055], ["Si", 0.125, 0.625, 0.3055], ["Si", 0.375, 0.875, 0.3055], ["Si", 0.625, 0.125, 0.3055], ["Si", 0.875, 0.375, 0.3055], ["Si", 0.625, 0.625, 0.3055], ["Si", 0.875, 0.875, 0.3055], ["Si", 0.0, 0.0, 0.2618], ["Si", 0.25, 0.25, 0.2618], ["Si", 0.0, 0.5, 0.2618], ["Si", 0.25, 0.75, 0.2618], ["Si", 0.5, 0.0, 0.2618], ["Si", 0.75, 0.25, 0.2618], ["Si", 0.5, 0.5, 0.2618], ["Si", 0.75, 0.75, 0.2618], ["Si", 0.125, 0.375, 0.2182], ["Si", 0.375, 0.125, 0.2182], ["Si", 0.125, 0.875, 0.2182], ["Si", 0.375, 0.625, 0.2182], ["Si", 0.625, 0.375, 0.2182], ["Si", 0.875, 0.125, 0.2182], ["Si", 0.625, 0.875, 0.2182], ["Si", 0.875, 0.625, 0.2182], ["Si", 0.0, 0.25, 0.1746], ["Si", 0.25, 0.0, 0.1746], ["Si", 0.0, 0.75, 0.1746], ["Si", 0.25, 0.5, 0.1746], ["Si", 0.5, 0.25, 0.1746], ["Si", 0.75, 0.0, 0.1746], ["Si", 0.5, 0.75, 0.1746], ["Si", 0.75, 0.5, 0.1746], ["Si", 0.125, 0.125, 0.1309], ["Si", 0.375, 0.375, 0.1309], ["Si", 0.125, 0.625, 0.1309], ["Si", 0.375, 0.875, 0.1309], ["Si", 0.625, 0.125, 0.1309], ["Si", 0.875, 0.375, 0.1309], ["Si", 0.625, 0.625, 0.1309], ["Si", 0.875, 0.875, 0.1309], ["Si", 0.9981, 0.0038, 0.0879], ["Si", 0.2501, 0.248, 0.0894], ["Si", 0.9937, 0.5096, 0.0872], ["Si", 0.253, 0.7481, 0.0847], ["Si", 0.4978, 0.9957, 0.0831], ["Si", 0.75, 0.2462, 0.0861], ["Si", 0.5017, 0.5014, 0.0859], ["Si", 0.7494, 0.7494, 0.085], ["Si", 0.1345, 0.3882, 0.0502], ["Si", 0.3535, 0.1151, 0.0428], ["Si", 0.1163, 0.8752, 0.0457], ["Si", 0.3926, 0.6332, 0.0378], ["Si", 0.6185, 0.3656, 0.0429], ["Si", 0.8816, 0.1275, 0.0406], ["Si", 0.627, 0.8661, 0.0365], ["Si", 0.8642, 0.6202, 0.0384], ["Si", 0.9975, 0.2885, 0.006], ["Si", 0.2331, 0.9834, 0.995], ["Si", 0.9781, 0.7728, 0.0001], ["Si", 0.2758, 0.4859, 0.0033], ["Si", 0.465, 0.2544, 0.0032], ["Si", 0.7729, 0.9815, 0.9968], ["Si", 0.548, 0.7076, 0.9858], ["Si", 0.7473, 0.4719, 0.9946], ["Mg", 0.6915, 0.4825, 0.6711], ["Mg", 0.1336, 0.6308, 0.9193], ["O", 0.2768, 0.2808, 0.4757], ["Mg", 0.2422, 0.9316, 0.7536], ["O", 0.236, 0.099, 0.6376], ["O", 0.5071, 0.0661, 0.4881], ["O", 0.1429, 0.0283, 0.9556], ["O", 0.885, 0.8092, 0.7824], ["Mg", 0.8623, 0.1098, 0.6009], ["O", 0.1818, 0.8482, 0.6966], ["Mg", 0.2294, 0.3384, 0.9398], ["Mg", 0.6254, 0.5026, 0.9108], ["Mg", 0.7652, 0.1644, 0.6808], ["O", 0.6351, 0.5835, 0.9743], ["O", 0.8702, 0.0594, 0.8186], ["O", 0.2899, 0.1, 0.7233], ["O", 0.6213, 0.0476, 0.792], ["O", 0.1653, 0.4328, 0.5387], ["O", 0.0614, 0.276, 0.9584], ["O", 0.04, 0.1401, 0.5514], ["Mg", 0.9214, 0.3924, 0.9266], ["Mg", 0.1861, 0.7647, 0.5387], ["Mg", 0.2163, 0.4208, 0.6899], ["Mg", 0.1075, 0.8813, 0.9157], ["O", 0.6566, 0.6596, 0.6808], ["O", 0.5183, 0.1899, 0.9612], ["O", 0.0919, 0.2805, 0.7821], ["O", 0.3987, 0.8998, 0.7831], ["Mg", 0.9249, 0.6554, 0.5927], ["Mg", 0.3978, 0.0137, 0.5432], ["O", 0.0671, 0.3182, 0.6781], ["Mg", 0.7049, 0.1862, 0.7668], ["Mg", 0.0189, 0.8451, 0.7361], ["O", 0.88, 0.3809, 0.448], ["Mg", 0.5685, 0.0008, 0.6313], ["O", 0.6275, 0.4855, 0.6068], ["Mg", 0.7168, 0.4407, 0.554], ["Mg", 0.2914, 0.5426, 0.5085], ["Mg", 0.5367, 0.2789, 0.8458], ["Mg", 0.3054, 0.8101, 0.8345], ["O", 0.9523, 0.8095, 0.8808], ["Mg", 0.3051, 0.9632, 0.6725], ["Mg", 0.1318, 0.0273, 0.5911], ["Mg", 0.2866, 0.1156, 0.8692], ["Mg", 0.9002, 0.6355, 0.8572], ["O", 0.8667, 0.2095, 0.7321], ["O", 0.359, 0.3598, 0.9864], ["Mg", 0.382, 0.5391, 0.8501], ["Mg", 0.7094, 0.8719, 0.5522], ["Mg", 0.2051, 0.5149, 0.5946], ["Mg", 0.9453, 0.7601, 0.4896], ["Mg", 0.3931, 0.7802, 0.5865], ["Mg", 0.4597, 0.5013, 0.6344], ["O", 0.3853, 0.1864, 0.8207], ["O", 0.684, 0.8882, 0.8702], ["O", 0.9083, 0.5084, 0.802], ["O", 0.4448, 0.4657, 0.4843], ["Er", 0.7759, 0.6837, 0.7367], ["O", 0.4996, 0.4331, 0.875], ["O", 0.8931, 0.393, 0.9937], ["Mg", 0.6237, 0.2872, 0.6075], ["Mg", 0.1708, 0.2505, 0.5281], ["O", 0.1147, 0.125, 0.4486], ["O", 0.2008, 0.2689, 0.8853], ["O", 0.4766, 0.9216, 0.6795], ["O", 0.1237, 0.5521, 0.7213], ["O", 0.8795, 0.49, 0.569], ["O", 0.0067, 0.5244, 0.8932], ["O", 0.3074, 0.4033, 0.6318], ["O", 0.2206, 0.514, 0.9555], ["O", 0.3727, 0.8851, 0.4555], ["Mg", 0.792, 0.1954, 0.851], ["O", 0.7306, 0.0324, 0.9487], ["Mg", 0.2267, 0.6262, 0.7667], ["O", 0.9742, 0.9404, 0.4737], ["O", 0.5311, 0.9077, 0.5735], ["O", 0.7984, 0.2708, 0.6283], ["O", 0.2994, 0.6399, 0.562], ["O", 0.9263, 0.77, 0.6895], ["Mg", 0.5991, 0.7337, 0.8736], ["O", 0.9947, 0.5824, 0.4713], ["O", 0.6183, 0.6166, 0.4552], ["O", 0.06, 0.7446, 0.9587], ["Mg", 0.7226, 0.4846, 0.8147], ["O", 0.0603, 0.5728, 0.6268], ["O", 0.7794, 0.0371, 0.5487], ["O", 0.5378, 0.4072, 0.6838], ["O", 0.065, 0.0119, 0.7534], ["O", 0.2294, 0.5202, 0.8204], ["O", 0.7838, 0.7692, 0.5985], ["Mg", 0.3732, 0.8421, 0.9209], ["O", 0.4523, 0.7009, 0.8398], ["Mg", 0.5846, 0.0157, 0.9023], ["O", 0.6398, 0.1737, 0.8825], ["O", 0.0191, 0.7113, 0.5434], ["Mg", 0.0123, 0.5216, 0.529], ["Mg", 0.2723, 0.2388, 0.7737], ["Mg", 0.0652, 0.1576, 0.9083], ["Er", 0.09, 0.12, 0.6878], ["Mg", 0.5069, 0.7241, 0.7803], ["O", 0.788, 0.1803, 0.4778], ["Mg", 0.6423, 0.6759, 0.6196], ["O", 0.8703, 0.8714, 0.9778], ["O", 0.7221, 0.599, 0.8683], ["Mg", 0.9397, 0.4114, 0.6375], ["O", 0.5244, 0.7506, 0.9355], ["O", 0.4158, 0.9777, 0.879], ["O", 0.64, 0.8206, 0.7547], ["Mg", 0.3308, 0.2285, 0.6093], ["Mg", 0.4356, 0.2899, 0.5103], ["O", 0.7425, 0.0199, 0.6432], ["O", 0.4613, 0.6809, 0.631], ["O", 0.6952, 0.3087, 0.8116], ["Mg", 0.4813, 0.4894, 0.7378], ["O", 0.3959, 0.649, 0.7365], ["Mg", 0.9726, 0.1453, 0.7778], ["Mg", 0.8164, 0.883, 0.9122], ["Mg", 0.7404, 0.9201, 0.8056], ["O", 0.34, 0.8967, 0.9769], ["O", 0.6243, 0.563, 0.77], ["O", 0.6069, 0.294, 0.5422], ["O", 0.9319, 0.2642, 0.8819], ["O", 0.4975, 0.1758, 0.628], ["Er", 0.0169, 0.9102, 0.8246], ["Er", 0.9706, 0.4113, 0.739], ["Mg", 0.0855, 0.6802, 0.6774], ["O", 0.9912, 0.0173, 0.6345], ["O", 0.1646, 0.7962, 0.7903], ["Mg", 0.469, 0.0254, 0.8194], ["O", 0.8552, 0.4865, 0.6902], ["Er", 0.4473, 0.2253, 0.6953], ["O", 0.6129, 0.145, 0.7146], ["Mg", 0.9172, 0.079, 0.5109], ["Mg", 0.5545, 0.9715, 0.7379], ["Mg", 0.8583, 0.8838, 0.6464], ["O", 0.3334, 0.1858, 0.5501], ["Mg", 0.4902, 0.7393, 0.6901], ["O", 0.2611, 0.907, 0.5665], ["Er", 0.082, 0.3971, 0.8424], ["Mg", 0.6606, 0.1373, 0.5171], ["O", 0.7631, 0.7804, 0.4904], ["O", 0.1282, 0.0199, 0.8695], ["Mg", 0.6778, 0.2226, 0.9399], ["O", 0.7347, 0.3984, 0.9439], ["O", 0.2332, 0.7657, 0.892], ["O", 0.2322, 0.702, 0.4803], ["O", 0.3411, 0.3624, 0.734]]}, "structure_after_r2scan": {"lattice_angstrom": [[10.88, 0.0, 0.0], [0.0, 10.88, 0.0], [0.0, 0.0, 31.163]], "sites_fractional": [["Si", 0.0309, 0.0127, 0.4323], ["Si", 0.2216, 0.2328, 0.4321], ["Si", 0.9711, 0.4998, 0.4281], ["Si", 0.2866, 0.7722, 0.4392], ["Si", 0.4733, 0.9986, 0.4418], ["Si", 0.8009, 0.2663, 0.4359], ["Si", 0.5181, 0.5165, 0.4422], ["Si", 0.7152, 0.7337, 0.4445], ["Si", 0.1218, 0.384, 0.3914], ["Si", 0.3698, 0.1264, 0.3923], ["Si", 0.138, 0.8678, 0.3932], ["Si", 0.3859, 0.627, 0.3949], ["Si", 0.6292, 0.3686, 0.3999], ["Si", 0.888, 0.1232, 0.3895], ["Si", 0.6201, 0.8838, 0.3998], ["Si", 0.8536, 0.6374, 0.391], ["Si", 0.005, 0.2541, 0.3468], ["Si", 0.2514, 0.9983, 0.348], ["Si", 0.9989, 0.7506, 0.3501], ["Si", 0.255, 0.5048, 0.35], ["Si", 0.5024, 0.2518, 0.3513], ["Si", 0.7491, 0.9991, 0.351], ["Si", 0.5053, 0.7555, 0.3505], ["Si", 0.7418, 0.4966, 0.3497], ["Si", 0.125, 0.125, 0.3055], ["Si", 0.375, 0.375, 0.3055], ["Si", 0.125, 0.625, 0.3055], ["Si", 0.375, 0.875, 0.3055], ["Si", 0.625, 0.125, 0.3055], ["Si", 0.875, 0.375, 0.3055], ["Si", 0.625, 0.625, 0.3055], ["Si", 0.875, 0.875, 0.3055], ["Si", 0.0, 0.0, 0.2618], ["Si", 0.25, 0.25, 0.2618], ["Si", 0.0, 0.5, 0.2618], ["Si", 0.25, 0.75, 0.2618], ["Si", 0.5, 0.0, 0.2618], ["Si", 0.75, 0.25, 0.2618], ["Si", 0.5, 0.5, 0.2618], ["Si", 0.75, 0.75, 0.2618], ["Si", 0.125, 0.375, 0.2182], ["Si", 0.375, 0.125, 0.2182], ["Si", 0.125, 0.875, 0.2182], ["Si", 0.375, 0.625, 0.2182], ["Si", 0.625, 0.375, 0.2182], ["Si", 0.875, 0.125, 0.2182], ["Si", 0.625, 0.875, 0.2182], ["Si", 0.875, 0.625, 0.2182], ["Si", 0.0, 0.25, 0.1746], ["Si", 0.25, 0.0, 0.1746], ["Si", 0.0, 0.75, 0.1746], ["Si", 0.25, 0.5, 0.1746], ["Si", 0.5, 0.25, 0.1746], ["Si", 0.75, 0.0, 0.1746], ["Si", 0.5, 0.75, 0.1746], ["Si", 0.75, 0.5, 0.1746], ["Si", 0.125, 0.125, 0.1309], ["Si", 0.375, 0.375, 0.1309], ["Si", 0.125, 0.625, 0.1309], ["Si", 0.375, 0.875, 0.1309], ["Si", 0.625, 0.125, 0.1309], ["Si", 0.875, 0.375, 0.1309], ["Si", 0.625, 0.625, 0.1309], ["Si", 0.875, 0.875, 0.1309], ["Si", 0.9998, 0.0025, 0.0884], ["Si", 0.2516, 0.2467, 0.0896], ["Si", 0.9956, 0.5081, 0.0876], ["Si", 0.2538, 0.7479, 0.085], ["Si", 0.4974, 0.9953, 0.0836], ["Si", 0.751, 0.2456, 0.0867], ["Si", 0.5021, 0.5009, 0.0863], ["Si", 0.7505, 0.7492, 0.0853], ["Si", 0.1369, 0.3872, 0.0508], ["Si", 0.3538, 0.1134, 0.0431], ["Si", 0.1183, 0.8749, 0.046], ["Si", 0.3934, 0.633, 0.0381], ["Si", 0.6199, 0.3651, 0.0441], ["Si", 0.8842, 0.1286, 0.0415], ["Si", 0.6277, 0.868, 0.0373], ["Si", 0.8667, 0.6195, 0.0393], ["Si", 1.0, 0.2888, 0.0067], ["Si", 0.2344, 0.9826, 0.9952], ["Si", 0.9804, 0.7716, 0.0014], ["Si", 0.2791, 0.4832, 0.004], ["Si", 0.4683, 0.2522, 0.0049], ["Si", 0.7769, 0.9816, 0.9989], ["Si", 0.5512, 0.7075, 0.9878], ["Si", 0.7498, 0.4718, 0.9967], ["Mg", 0.702, 0.4876, 0.6724], ["Mg", 0.1352, 0.6294, 0.9208], ["O", 0.2813, 0.2856, 0.4755], ["Mg", 0.253, 0.9465, 0.7556], ["O", 0.2462, 0.1051, 0.638], ["O", 0.5113, 0.069, 0.4878], ["O", 0.1458, 0.0269, 0.9551], ["O", 0.8743, 0.8022, 0.7905], ["Mg", 0.8682, 0.1044, 0.6039], ["O", 0.192, 0.8954, 0.6975], ["Mg", 0.2312, 0.3341, 0.9407], ["Mg", 0.6272, 0.5066, 0.9132], ["Mg", 0.7682, 0.1645, 0.6845], ["O", 0.6413, 0.5854, 0.9767], ["O", 0.877, 0.0585, 0.8232], ["O", 0.3046, 0.1132, 0.726], ["O", 0.6281, 0.0478, 0.7933], ["O", 0.1633, 0.4313, 0.5383], ["O", 0.0627, 0.273, 0.9591], ["O", 0.0451, 0.1407, 0.5536], ["Mg", 0.9242, 0.3946, 0.9272], ["Mg", 0.1899, 0.7628, 0.5407], ["Mg", 0.2176, 0.4134, 0.6926], ["Mg", 0.1092, 0.8801, 0.915], ["O", 0.6726, 0.6631, 0.6815], ["O", 0.5237, 0.1862, 0.9633], ["O", 0.0955, 0.2802, 0.7856], ["O", 0.3978, 0.9026, 0.7885], ["Mg", 0.9116, 0.6433, 0.5851], ["Mg", 0.4016, 0.0111, 0.5427], ["O", 0.072, 0.3026, 0.6842], ["Mg", 0.6992, 0.1959, 0.7696], ["Mg", 0.0525, 0.8367, 0.732], ["O", 0.8888, 0.3851, 0.4487], ["Mg", 0.5798, 0.0052, 0.6309], ["O", 0.6296, 0.4894, 0.6066], ["Mg", 0.6885, 0.4569, 0.5456], ["Mg", 0.2943, 0.5422, 0.5103], ["Mg", 0.5361, 0.2829, 0.8502], ["Mg", 0.3015, 0.8068, 0.8347], ["O", 0.9555, 0.8143, 0.8816], ["Mg", 0.3259, 0.9771, 0.6723], ["Mg", 0.14, 0.028, 0.5925], ["Mg", 0.2882, 0.1142, 0.8698], ["Mg", 0.903, 0.6403, 0.8573], ["O", 0.8609, 0.2186, 0.7379], ["O", 0.3627, 0.3574, 0.9877], ["Mg", 0.3816, 0.5421, 0.8534], ["Mg", 0.715, 0.8723, 0.5517], ["Mg", 0.1965, 0.5094, 0.5952], ["Mg", 0.9528, 0.7617, 0.4887], ["Mg", 0.396, 0.7799, 0.589], ["Mg", 0.4605, 0.5074, 0.6361], ["O", 0.391, 0.1877, 0.8232], ["O", 0.6839, 0.8915, 0.8737], ["O", 0.9158, 0.4974, 0.8047], ["O", 0.4537, 0.4686, 0.4872], ["Er", 0.7716, 0.6945, 0.7414], ["O", 0.4971, 0.4361, 0.8796], ["O", 0.8973, 0.3958, 0.9949], ["Mg", 0.6357, 0.2952, 0.6067], ["Mg", 0.1745, 0.249, 0.5279], ["O", 0.1184, 0.1293, 0.4503], ["O", 0.2009, 0.2681, 0.8858], ["O", 0.4915, 0.9292, 0.68], ["O", 0.1172, 0.5414, 0.7228], ["O", 0.8517, 0.5074, 0.5503], ["O", 0.0089, 0.5263, 0.8938], ["O", 0.3085, 0.404, 0.6339], ["O", 0.2227, 0.5104, 0.9562], ["O", 0.3754, 0.8885, 0.4568], ["Mg", 0.7927, 0.1966, 0.8531], ["O", 0.7371, 0.034, 0.9508], ["Mg", 0.2285, 0.6187, 0.7663], ["O", 0.9792, 0.9453, 0.4758], ["O", 0.5362, 0.9087, 0.5743], ["O", 0.806, 0.2677, 0.6317], ["O", 0.2998, 0.636, 0.566], ["O", 0.9281, 0.7663, 0.6944], ["Mg", 0.6016, 0.7352, 0.8753], ["O", 0.0113, 0.5892, 0.4672], ["O", 0.6213, 0.6199, 0.458], ["O", 0.0614, 0.7438, 0.9596], ["Mg", 0.7283, 0.4855, 0.8167], ["O", 0.0331, 0.5401, 0.6226], ["O", 0.7819, 0.0401, 0.5512], ["O", 0.5447, 0.4168, 0.6854], ["O", 0.0644, 0.0102, 0.7565], ["O", 0.2312, 0.5197, 0.8221], ["O", 0.788, 0.7706, 0.5992], ["Mg", 0.3751, 0.8404, 0.9218], ["O", 0.4535, 0.7021, 0.8419], ["Mg", 0.5846, 0.0191, 0.9076], ["O", 0.6416, 0.1742, 0.8853], ["O", 0.0236, 0.7094, 0.5429], ["Mg", 0.009, 0.5155, 0.5234], ["Mg", 0.2801, 0.2445, 0.7755], ["Mg", 0.0651, 0.1556, 0.9074], ["Er", 0.1056, 0.1008, 0.6893], ["Mg", 0.5009, 0.735, 0.7824], ["O", 0.7946, 0.1872, 0.48], ["Mg", 0.6457, 0.6801, 0.6208], ["O", 0.8727, 0.8706, 0.9799], ["O", 0.7251, 0.6006, 0.8701], ["Mg", 0.9485, 0.3811, 0.6439], ["O", 0.5262, 0.7475, 0.9372], ["O", 0.4192, 0.9816, 0.8828], ["O", 0.6294, 0.8217, 0.7513], ["Mg", 0.3409, 0.2311, 0.6086], ["Mg", 0.4389, 0.2845, 0.5088], ["O", 0.7517, 0.0177, 0.6479], ["O", 0.4684, 0.6873, 0.6345], ["O", 0.6917, 0.312, 0.8156], ["Mg", 0.4887, 0.4963, 0.7396], ["O", 0.399, 0.6527, 0.7384], ["Mg", 0.9739, 0.1446, 0.7803], ["Mg", 0.8211, 0.8871, 0.9136], ["Mg", 0.7468, 0.927, 0.812], ["O", 0.3413, 0.8936, 0.9783], ["O", 0.634, 0.5662, 0.7715], ["O", 0.6035, 0.2944, 0.5422], ["O", 0.933, 0.2665, 0.8831], ["O", 0.5084, 0.1837, 0.6291], ["Er", 0.0182, 0.9075, 0.8229], ["Er", 0.9716, 0.3993, 0.7442], ["Mg", 0.0054, 0.6112, 0.6794], ["O", 0.9997, 0.0122, 0.6361], ["O", 0.1646, 0.7929, 0.7874], ["Mg", 0.4772, 0.0267, 0.8229], ["O", 0.8703, 0.4865, 0.6918], ["Er", 0.4528, 0.2387, 0.6952], ["O", 0.6126, 0.1567, 0.7167], ["Mg", 0.9211, 0.0834, 0.513], ["Mg", 0.5633, 0.9831, 0.7375], ["Mg", 0.8664, 0.878, 0.6482], ["O", 0.3369, 0.1834, 0.5498], ["Mg", 0.5082, 0.7476, 0.6938], ["O", 0.267, 0.906, 0.5679], ["Er", 0.0839, 0.3984, 0.844], ["Mg", 0.6647, 0.1397, 0.5178], ["O", 0.769, 0.7844, 0.4904], ["O", 0.1324, 0.0155, 0.8682], ["Mg", 0.6834, 0.224, 0.9423], ["O", 0.7367, 0.4004, 0.9458], ["O", 0.2353, 0.7622, 0.8928], ["O", 0.2438, 0.704, 0.4829], ["O", 0.3482, 0.3707, 0.7363]]}, "definitions": "The barrier for holes is the channel's valence edge less the insulator's, and that for electrons is the insulator's conduction edge less the channel's. By our own rule, the glass's valence edge passes over one filled level for every 20 anions, which in oxides usually puts it 0.2 to 0.7 eV under the highest, and with nitrogen can put it further. Its conduction edge passes over up to as many empty levels that are spread over fewer than ten atoms.", "run_times": ["r²SCAN and HSE06 on the channel's crystal in our DFT code (8 atoms): 26 s on 16 vCPUs (Intel Xeon).", "melt, quench and vibrations of the glass with PET-MAD, 6 runs (127 atoms): 2,416 to 4,914 s each on 4 vCPUs (AMD EPYC).", "r²SCAN relaxation of the glass in our DFT code, 6 runs (127 atoms): 171 to 500 s each on 16 vCPUs (AMD EPYC, Intel Xeon).", "levels of the glass in our DFT code, once with HSE06 and twice with dielectric-dependent PBE0, 6 runs (127 atoms): 329 to 1,251 s each on 16 vCPUs (AMD EPYC, Intel Xeon).", "melt and quench of the insulator on the channel with PET-MAD, 10 runs (235 atoms): 672 to 1,534 s each on 16 vCPUs (AMD EPYC, Intel Xeon).", "r²SCAN relaxation of the stack in our DFT code, 10 runs (235 atoms): 161 to 289 s each on 16 vCPUs (AMD EPYC, Intel Xeon)."]}